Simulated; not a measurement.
{"formula": "HfNb(PO4)3", "space_group": "R3c", "property": "Seebeck coefficient against doping and temperature", "of": {"carriers": "holes"}, "method": {"name": "Boltzmann equation at a constant relaxation time, on r²SCAN's bands with spin–orbit coupling", "program": "The DFT code and BoltzTraP2 26.3.1", "known_error": "In our only tests with gaps over 1 eV in r²SCAN, on three oxides and TiCoSb, whose gaps reach 2.2 eV, it fell short of all 14 measured coefficients, typically by a third."}, "notes": ["BoltzTraP2 interpolated the bands from 33 k-points that symmetry leaves distinct, and misses further points near the edges by about 2 meV.", "Each mass is that of one parabolic band with as many holes and the same conductivity or Seebeck coefficient.", "The values without an axis are for grains of all orientations side by side.", "While one sign of carrier conducts, the coefficient depends on how the relaxation time changes with energy, and not on its length. The second set of values has scattering in proportion to the density of states, which in doped crystals missed measurements by more, nearly always falling short, and sometimes had the wrong sign.", "Doping only moves the Fermi level in the static crystal's bands, which is crude at 10²¹ per cm³. Phonon drag and polarons are left out, and whether the crystal can be so doped or so heated isn't calculated.", "The remaining notes are on the crystal's structure and ground state.", "In a wide-gap oxide of Ti, V, Nb, Ta, Mo or W, the gap in r²SCAN is typically 0 to 15% below the measured edge of absorption, by our tests."], "caution": "Some of these results are doubtful; see the notes after them.", "structure": {"cell": {"a": 8.781, "c": 22.522}, "sites": [["Hf", "6a", 0, 0, -0.0016], ["Nb", "6a", 0, 0, 0.2155], ["P", "18b", 0.0564, 0.3813, 0.2745], ["O", "18b", 0.0231, 0.1967, 0.5534], ["O", "18b", 0.0439, 0.2003, 0.2647], ["O", "18b", 0.1453, 0.4602, 0.6179], ["O", "18b", 0.1739, 0.4665, 0.3295]], "relaxed_in": "r²SCAN", "starting_structure": "a calculated one from the Materials Project"}, "values": {"net_doping_per_cm3": [1e+18, 1e+19, 1e+20, 1e+21], "seebeck_coefficient_microvolt_per_K": {"300 K": [754, 556, 357, 159], "600 K": [804, 606, 407, 208], "900 K": [836, 637, 439, 240]}, "seebeck_coefficient_with_scattering_by_density_of_states_microvolt_per_K": {"300 K": [746, 548, 350, 160], "600 K": [804, 605, 407, 208], "900 K": [834, 636, 437, 238]}, "seebeck_coefficient_by_axis_microvolt_per_K": {"a": {"300 K": [752, 554, 355, 156], "600 K": [802, 604, 406, 206], "900 K": [835, 637, 438, 240]}, "c": {"300 K": [758, 559, 361, 164], "600 K": [806, 608, 410, 210], "900 K": [836, 638, 439, 240]}}, "conductivity_over_relaxation_time_1e18_per_ohm_m_s": {"300 K": [0.0037, 0.037, 0.37, 3.2], "600 K": [0.0025, 0.025, 0.24, 2.3], "900 K": [0.0019, 0.019, 0.19, 1.8]}, "conductivity_over_relaxation_time_by_axis_1e18_per_ohm_m_s": {"a": {"300 K": [0.0036, 0.036, 0.35, 3.1], "600 K": [0.0023, 0.023, 0.23, 2.1], "900 K": [0.0018, 0.018, 0.18, 1.7]}, "c": {"300 K": [0.004, 0.04, 0.39, 3.5], "600 K": [0.0027, 0.027, 0.27, 2.5], "900 K": [0.0021, 0.021, 0.21, 2.0]}}, "fermi_level_below_the_valence_band_top_eV": {"300 K": [-0.18, -0.12, -0.06, 0.01], "600 K": [-0.41, -0.29, -0.17, -0.04], "900 K": [-0.64, -0.46, -0.29, -0.1]}, "conductivity_mass_in_electron_masses": {"300 K": [7.6, 7.6, 7.7, 8.8], "600 K": [11, 11, 12, 12], "900 K": [15, 15, 15, 16]}, "seebeck_mass_in_electron_masses": {"300 K": [7.5, 7.5, 7.4, 6.6], "600 K": [5.5, 5.5, 5.5, 5.1], "900 K": [4.7, 4.7, 4.7, 4.5]}, "highest_power_factor_over_relaxation_time_1e10_W_per_m_K2_s": {"300 K": 8.4, "600 K": 9.7, "900 K": 10}, "doping_at_that_power_factor_per_cm3": {"300 K": 7e+20, "600 K": 1e+21, "900 K": 1e+21}, "seebeck_coefficient_at_that_power_factor_microvolt_per_K": {"300 K": 192, "600 K": 208, "900 K": 240}, "gap_of_these_bands_eV": 3.57}, "ground_state": {"method": "r²SCAN", "program": "dft", "energy_above_hull_meV_per_atom": 0, "magnetic_order": "none"}, "notes_on_the_results": {"notes": ["The holes are so heavy that they may hop rather than move in bands, which the calculation assumes.", "The bands have a gap of 3.57 eV, against a gap of 3.59 eV without spin–orbit coupling.", "Within 0.3 eV of their top, the valence bands have maxima at Γ (one valley), at Γ (one valley, shared by 2 bands, 0.02 eV lower), at a point near k = (0.38, 0, 1.33) (6 valleys, 0.15 eV lower), at a point near k = (0.4, 0, 0) (one valley, 0.22 eV lower) and further off at other points. Here k is in the reciprocal axes of the conventional cell. Valleys with a barrier of under 15 meV between them count as one.", "The highest power factor is sought among the dopings of 10¹⁷ to 10²¹ per cm³ that give the coefficient the carriers' own sign, and leave the Fermi level within 0.5 eV of the gap. At 600 and 900 K it is still rising at one of those limits."]}, "run_times": {"this_property": ["r²SCAN+SOC single point with band energies, 2 runs (34 atoms, 25 k-points): 30 s (bands at 16 k-points) and 86 s (bands at 37 k-points) on 16 vCPUs.", "BoltzTraP2, band interpolation and Boltzmann transport (34 atoms, 44 bands, 33 irreducible k-points): 12 s on 4 vCPUs (Intel Xeon).", "BoltzTraP2, band interpolation and search for valleys (34 atoms, 44 bands, 33 irreducible k-points): 4 s on 4 vCPUs (Intel Xeon).", "Together these used 32 vCPU-minutes."]}}